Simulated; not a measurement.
{"formula": "RbGeB3O7", "space_group": "Pna2_1", "property": "orbital make-up of the electronic states", "method": {"name": "r²SCAN, with Löwdin's projections of the states", "program": "our DFT code", "known_error": "In our tests on 61 crystals, our DFT code and VASP agreed within 0.05 eV on a centre and 1 point on a share nine times in ten, but another choice of orbitals often changes a share by 10 to 60% of itself, and typically moves a centre by 0.1 eV, or by 0.3 for an early metal's d and 0.7 for a metal's p."}, "notes": ["Our DFT code projects the states on free atoms' orbitals, made orthogonal by Löwdin's method, and our own script averages over energy, so counts and shares are approximate.", "A shell's centre is the mean energy of the middle 80% of its filled states, over all its element's atoms, and its marks are the means around their 10% and 90% points. Its count includes its share of the bonds, so a formally empty shell has one too.", "What a shell has below the lowest energy that is counted, as in the 2s bands of N, O and F, is left out, so its count can be short.", "Energies are from the valence-band top, and states are counted down to −12 eV, or −17 for Rb 4p and Ge 4s. A shell may have gaps between its marks, so its centre is a mean and needn't be a level. Weight in a distant band can pull a mark far out, and the centre too.", "The shares of the highest filled and the lowest empty state are means over any states that are degenerate with them. Those within 0.3 eV can differ, since a flatter band nearby can outweigh that state.", "These states are calculated without spin–orbit coupling, which would split Rb 4p.", "The remaining notes are on the crystal's structure and ground state.", "The gap in r²SCAN is typically 20 to 30% too narrow, by our tests."], "caution": "Some of these results are doubtful; see the notes after them.", "structure": {"cell": {"a": 9.402, "b": 9.477, "c": 6.974}, "sites": [["Rb", "4a", 0.0166, 0.1729, 0], ["Ge", "4a", 0.241, 0.6007, 0.0175], ["B", "4a", 0.026, 0.2756, 0.5524], ["B", "4a", 0.1506, 0.4254, 0.3113], ["B", "4a", 0.1763, 0.4829, 0.6427], ["O", "4a", 0.0616, 0.3187, 0.3554], ["O", "4a", 0.0861, 0.1353, 0.5916], ["O", "4a", 0.0846, 0.3799, 0.6922], ["O", "4a", 0.1273, 0.7374, 0.0771], ["O", "4a", 0.1916, 0.4385, 0.1229], ["O", "4a", 0.2037, 0.5151, 0.4503], ["O", "4a", 0.2511, 0.0669, 0.2691]], "relaxed_in": "r²SCAN", "starting_structure": "a measured one from the Crystallography Open Database"}, "values": {"filled_shells": {"Rb 4p": {"electrons_per_atom": 6.0, "centre_eV": -8.09, "lower_mark_eV": -8.2, "upper_mark_eV": -7.8}, "Ge 4s": {"electrons_per_atom": 0.6, "centre_eV": -7.83, "lower_mark_eV": -9.0, "upper_mark_eV": -4.2}, "Ge 4p": {"electrons_per_atom": 1.0, "centre_eV": -4.5, "lower_mark_eV": -7.2, "upper_mark_eV": -1.7}, "B 2p": {"electrons_per_atom": 1.1, "centre_eV": -4.81, "lower_mark_eV": -7.2, "upper_mark_eV": -2.2}, "O 2p": {"electrons_per_atom": 4.9, "centre_eV": -2.75, "lower_mark_eV": -7.0, "upper_mark_eV": -0.5}}, "shares_within_0.3_eV_of_the_valence_band_top_percent": {"O 2p": 97, "B 2p": 1, "Ge 4p": 1, "the rest": 2}, "shares_within_0.3_eV_of_the_conduction_band_bottom_percent": {"Ge 4s": 19, "O 2p": 11, "B 2p": 1, "Ge 4p": 1, "the rest": 67}, "shares_of_the_highest_filled_state_percent": {"O 2p": 98, "B 2p": 1, "the rest": 1}, "shares_of_the_lowest_empty_state_percent": {"Ge 4s": 17, "O 2p": 9, "B 2p": 1, "Ge 4p": 1, "the rest": 73}}, "ground_state": {"method": "r²SCAN", "program": "our DFT code", "energy_above_hull_meV_per_atom": 0, "magnetic_order": "none"}, "notes_on_the_results": {"notes": ["The highest energy at which Rb 4p holds most of the states is −7.93 eV, and the next band begins 0.20 eV above that.", "The rest of the states lies in shells that aren't named, such as most elements' outer s, or in no orbital, as between the atoms. At the conduction-band bottom it is so large that the named shells are a poor description. Most metals' empty p shells aren't projected on, so their neighbours' counts and shares take in part of that weight."]}, "run_times": {"this_property": ["Our DFT code, r²SCAN single point with density of states (48 atoms, 36 k-points, 288-point k-mesh for the density of states): 3.1 min on 16 vCPUs (AMD EPYC)."]}}